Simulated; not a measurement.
{"formula": "Sr2Fe(CN)2", "space_group": "Ibam", "property": "effective masses", "method": {"name": "r²SCAN without spin–orbit coupling or phonons, as the bare bands' conductivity masses, averaged over each edge's carriers at 300 K", "program": "The DFT code and BoltzTraP2 26.3.1", "known_error": "We have no test on the edges of a gap that may lie between d levels, whose masses depend strongly on the functional."}, "notes": ["A carrier's mass is the harmonic mean over directions.", "The distance to the next band is the least at one k-point, among the states within 0.1 eV of the edge.", "Coordinates of k are in the reciprocal axes of the conventional cell.", "The remaining notes are on the crystal's structure and ground state.", "r²SCAN puts the magnetic metals Cr, Fe and Co too low in energy beside many of their compounds, so this crystal's energy above the hull may be too high."], "caution": "Some of these results are doubtful; see the notes after them.", "structure": {"cell": {"a": 7.563, "b": 10.379, "c": 5.093}, "sites": [["Sr", "8j", 0.1563, 0.35, 0], ["Fe", "4a", 0, 0, 0.25], ["C", "8j", 0.1577, 0.0717, 0], ["N", "8j", 0.1831, 0.6203, 0]], "relaxed_in": "r²SCAN", "starting_structure": "a calculated one, made by putting other elements into a structure from the Materials Project or the Crystallography Open Database and relaxing it with the learned potential PET-OMat"}, "values": {"electron_mass_mₑ": 2.1, "electron_masses_by_direction_mₑ": {"along a": 0.98, "along c": 4.3, "along b": 6.2}, "electron_density_of_states_mass_mₑ": 6.0, "effective_density_of_conduction_states_at_300_K_per_cm3": 3.7e+20, "conduction_bottom_at": "near k = (0.5, 0.5, 0.23)", "distance_to_the_next_conduction_band_eV": 0.14, "hole_mass_mₑ": 0.99, "hole_masses_by_direction_mₑ": {"along a": 0.52, "along c": 1.7, "along b": 1.8}, "hole_density_of_states_mass_mₑ": 1.8, "effective_density_of_valence_states_at_300_K_per_cm3": 6e+19, "valence_top_at": "near k = (0, 0, 0.51)", "distance_to_the_next_valence_band_eV": 0.18}, "ground_state": {"method": "r²SCAN", "program": "dft", "energy_above_hull_meV_per_atom": 8, "magnetic_order": "none"}, "notes_on_the_results": {"notes": ["HSE06 puts the conduction bottom at zone-boundary point k = (0.5, 0.5, 0), so the electrons' masses may differ from these.", "The remaining notes are on the crystal's structure and ground state.", "At its size, the gap in r²SCAN is typically 20 to 40% too narrow, by our tests, and can be under half the real one."]}, "run_times": {"this_property": ["r²SCAN single point with band energies, 5 runs (14 atoms, 144 k-points): from 6 s (bands at 54 k-points) to 20 s (bands at 320 k-points) on 16 vCPUs (AMD EPYC), summing to 63 s.", "r²SCAN single point with band energies, 2 runs (14 atoms, 144 k-points): 11 s (bands at 2 k-points) and 19 s (bands at 31 k-points) on 4 vCPUs (AMD EPYC).", "BoltzTraP2, band interpolation and Boltzmann transport (14 atoms, 5 bands, 590 irreducible k-points): 25 s on 4 vCPUs (AMD EPYC).", "Together these used 20 vCPU-minutes."]}}